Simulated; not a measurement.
{"formula": "IrV2S6", "space_group": "P-1", "property": "a calculation that gave no result", "of": {"calculation": "a fit to the energies of spin orders", "settings": {"transition": "Néel"}}, "method": {"name": "a fit to the energies of spin orders, for the crystal as relaxed in r²SCAN+rVV10", "program": "The DFT code for the ground state"}, "notes": ["The remaining notes are on the crystal's structure and ground state.", "Without a U, the gap in r²SCAN+rVV10 of a compound with moments on an open d shell can be several times too narrow.", "r²SCAN+rVV10 can choose the wrong magnetic order, or give one to a crystal that really has none."], "structure": {"cell": {"a": 6.743, "b": 7.71, "c": 7.74, "alpha": 65.91, "beta": 77.1, "gamma": 64.33}, "sites": [["Ir", "2i", 0.2434, 0.0136, 0.4773], ["V", "2i", 0.0782, 0.7005, 0.7991], ["V", "2i", 0.3597, 0.3344, 0.1651], ["S", "2i", 0.032, 0.576, 0.1667], ["S", "2i", 0.1244, 0.7551, 0.4912], ["S", "2i", 0.2377, 0.9055, 0.8162], ["S", "2i", 0.2795, 0.0838, 0.1477], ["S", "2i", 0.3912, 0.2338, 0.489], ["S", "2i", 0.4535, 0.4425, 0.8447]], "relaxed_in": "r²SCAN+rVV10", "starting_structure": "a calculated one from the Alexandria database"}, "ground_state": {"method": "r²SCAN+rVV10", "program": "dft", "energy_above_hull_meV_per_atom": 61, "magnetic_order": "antiferromagnetic", "kind_of_order_is_decided_in_this_method": false}, "notes_on_the_results": {"notes": ["The calculation in r²SCAN+rVV10 gave no ordering temperature. The couplings were to be fitted to the energies of collinear orders. 14 runs were made, in cells of up to 72 atoms, of which 8 are left out, for moments that changed their sizes or directions. The k-meshes have 16 to 36 points. That leaves too few to fix the couplings, so there are no values. Spins that turn over or change size with their order don't follow a Heisenberg model.", "The remaining notes are on the crystal's structure and ground state.", "The crystal's relaxation began in space group C2/m with 9 atoms in the primitive cell, and didn't keep that symmetry.", "Against the structure on which the magnetic orders were first compared, the lowest one's relaxation shifts atoms by up to 0.41 Å."]}, "run_times": {"this_calculation": ["r²SCAN+rVV10 single point, 14 runs (spin-polarised): from 41 s (72 atoms, 18 k-points) to 2.1 min (36 atoms, 36 k-points) on 16 vCPUs (Intel Xeon), summing to 16 min."]}}